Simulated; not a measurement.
{"formula": "La6OsPt2Cl3", "space_group": "C2/m", "property": "optical response and colour of a metal", "method": {"name": "r²SCAN+rVV10", "program": "dft", "known_error": "In our tests on 21 metals, its reflectance near 633 nm missed the measured one by 4 percentage points in the median, but by 19 to 28 in copper, TiN and AuAl₂, and in an earlier test by 38 in VN."}, "notes": ["The spectrum is that of independent particles, without local fields or spin–orbit coupling. The free electrons' damping isn't calculated, but taken as 0.1 eV. The transitions between bands are smeared by 0.1 eV, and their lifetimes, which would smooth peaks and dips, are left out.", "A reflectance is a flat surface's at normal incidence, and the colour is that of its mirror reflection in daylight. They and ε are means over polarisations. The film is free-standing and has that mean ε, and the sunlight is AM1.5G. The sphere is far smaller than the wavelength, and a value for a range is a mean over photon energy. The dip is the lowest clear local minimum from 390 to 750 nm, and its place is only rough.", "r²SCAN+rVV10 misplaces the f levels of La, so the transitions from or to them are unreliable.", "The lowest plasmon is taken as the first energy at which ε₁ rises through zero with an ε₂ under 2, or under 5 if that zero is sharp. The strongest peak of energy loss can lie far higher. Over 8 eV ε₁ often grazes zero, so the plasmon can be many eV wide, and another zero could have counted. Its energy hasn't been tested against measurement."], "values": {"unscreened_plasma_energy_of_free_electrons_eV": 2.45, "least_unscreened_plasma_energy_over_polarisations_eV": 1.19, "polarisation_of_plasmon_and_onset": "in the direction in which the crystal conducts best", "lowest_plasmon_eV": 11.13, "interband_onset_eV": null, "reflectance_percent": {"450 nm": 34, "550 nm": 22, "633 nm": 27, "650 nm": 30}, "permittivity_at_633_nm": {"ε1": 2.1, "ε2": 5.6}, "dip_in_reflectance": {"wavelength_nm": 570, "reflectance_percent": 21}, "interband_ε2": {"0.5 eV": 33, "0.75 eV": 24, "1 eV": 17, "1.25 eV": 8.9, "1.5 eV": 9.4, "2 eV": 5.1, "3 eV": 8.5, "5 eV": 7.0}, "colour_CIELAB": {"L*": 56, "a*": 7, "b*": -14, "C*": 15}, "sunlight_absorbed_by_an_opaque_piece_percent": 59, "daylight_through_a_10_nm_film_percent": 61, "width_of_hyperbolic_range_eV": 0.0, "absorption_of_a_small_sphere_in_water_um2_per_um3": {"400 to 700 nm": 15, "700 to 1350 nm": 11}, "mean_interband_ε2_from_800_to_2500_nm": 17}, "structure": {"cell": {"a": 7.241, "b": 12.573, "c": 7.863, "beta": 107.84}, "sites": [["La", "4i", 0.2514, 0, 0.7902], ["La", "8j", 0.231, 0.1606, 0.2111], ["Os", "2a", 0, 0, 0], ["Pt", "4g", 0, 0.3328, 0], ["Cl", "2d", 0, 0.5, 0.5], ["Cl", "4h", 0, 0.1632, 0.5]], "relaxed_in": "r²SCAN+rVV10", "starting_structure": "a calculated one from the Alexandria database"}, "ground_state": {"method": "r²SCAN+rVV10", "program": "dft", "energy_above_hull_meV_per_atom": 0, "magnetic_order": "none"}, "notes_on_the_results": {"notes": ["The free electrons' plasma energy is 2.45 eV (2.9 along b, 2.9 along a and 1.2 perpendicular to the ab plane). The plasmon is given for light polarised in the direction in which the crystal conducts best. That polarisation's ε₁ first rises through zero at 1.84 eV, but with an ε₂ of 5.2 that is too damped to count as a plasmon. The lowest zero that is sharp, or has little loss, is the plasmon at 11.13 eV.", "Up to 8 eV, the mean ε₂ of the transitions between bands has local peaks of 9.7 at 2.9 eV, 12 at 4.6 eV, 6.5 at 5.9 eV and 5.5 at 7.1 eV. For light polarised in the direction in which the crystal conducts best, the ε₂ of the transitions between bands is already over 1 at 0.3 eV, the lowest energy that is looked at, so no onset is given. A clear window, in which it stays under 1 just above the plasmon, is looked for only where the plasmon lies under 5 eV.", "At 633 nm, depending on the polarisation, the reflectance runs from 25 to 30%, a contrast of 5 points.", "Between 0.5 and 5 eV, a small sphere of it in water absorbs with its most prominent peak at 1.80 eV, where its cross-section for each volume is 22 μm² per μm³ and ε is −0.46 + 5.4i for the polarisation that absorbs most. By 5 eV that cross-section has risen further, to 74. The sphere's plasmon needs ε₁ near −3.5 and a small ε₂.", "From 0.33 eV to 1.83 eV, ε₁ is negative for one polarisation and positive for another, and that is the widest of several such stretches. But to count as hyperbolic it has to be larger in size than ε₂ in both, and no such range is 0.05 eV wide. Within that stretch it comes nearest at 1.16 eV, where ε is −12 + 13i along b and 14 + 5.6i perpendicular to the ab plane."]}, "run_times": {"this_property": ["r²SCAN+rVV10 single point with independent-particle optics (12 atoms, 180 k-points, 251 bands, k·p interpolation between the k-points): 1.8 min on 16 vCPUs (Intel Xeon)."]}}